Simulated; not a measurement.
{"material": "amorphous Tm₀.₇Al₀.₃O₁.₂₉N₀.₁₄ on GaN", "family": "amorphous insulators on GaN and silicon carbide", "design": {"channel": "GaN", "host": "Tm", "guest": "Al", "share": 0.3, "nitrogen": 0.1}, "what": "one periodic stack of amorphous Tm₀.₇Al₀.₃O₁.₂₉N₀.₁₄ and GaN(0001), with two interfaces", "formula": "Al14Ga120Tm32H18N128O66", "method": "Quenched from the melt with the learned potential PET-MAD, and partly relaxed in r²SCAN (our DFT code) with the channel's inner planes held. The barriers use this stack's line-up, HSE06 edges for the channel, and dielectric-dependent PBE0 edges for the vibrating glass. The channel is two mirrored halves, whose backs are capped with hydrogen and face each other across a gap.", "check_against_measurements": {"summary": "Barriers for holes were compared with 18 photoemission values from three groups, mostly of simple oxides on GaN. A change of insulator within one group's values was 0.63 eV off, against 1.03 eV for predicting no change, but among the metal oxides alone it was hardly better than predicting no change. Barriers for electrons failed the same check (1.6 eV off, no better than no change), and oxynitrides, the interface's own dipole and the other properties are unchecked.", "properties": {"barrier for holes": {"bar": "missed, with an error in a change of 0.63 eV, where 0.5 was allowed and predicting no change gives 1.03", "least_change_taken_as_resolved": "0.65 eV"}}, "failed": {"barrier for electrons": "an error in a change of 1.63 eV, against a bar of 0.50 and 1.60 for predicting no change"}}, "known_limit": "Against 12 measured cases on GaN and SiC, ten of this method's conduction edges were within about 0.8 eV, as often high as low. MgO's was about 3 eV too low, and that of an oxide of Al and Ti 1.5 eV too high. So a change in the barrier for electrons between insulators was no better than predicting none. Where our DFT code holds a lanthanide's 4f shell in the core, it uses pslibrary's PAW files with an added f projector. That projector was set by agreement with VASP, so a repeat in VASP isn't wholly independent.", "caveats": ["The learned potential treated Tm as Lu. DFT has Tm with its 4f shell in the core, so the edges leave out any 4f levels.", "By our own rule, a cell is partly crystallised if its cations' strongest Bragg peak is over half a perfect crystal's. Glassy ones have 0.15 to 0.4 of it, and some lie between.", "The hybrid's gaps of these glasses can miss those of real films by about 2 eV either way. Silica's is 9.9 eV against a measured 8.9 (Afanas'ev and Stesmans, 2000), and MgO's barriers on GaN are 2.3 eV for holes and 0.1 for electrons, against a measured 1.2 and 2.8 (Supardan and colleagues, 2019)."], "quench_ps": 13.8, "partly_crystallised": false, "strongest_bragg_peak_of_the_cations": 0.241, "barriers_ev": {"electrons": 1.348, "holes": 0.581}, "r2scan_gap_at_one_k_point_ev": 1.972, "largest_force_left_ev_angstrom": 0.062, "structure_from_learned_potential": {"lattice_angstrom": [[9.567, 5.524, 0.0], [-9.567, 5.524, 0.0], [0.0, 0.0, 45.156]], "sites_fractional": [["Ga", 0.0034, 0.4996, 0.6209], ["Ga", 0.1615, 0.8263, 0.6163], ["Ga", 0.0042, 0.0008, 0.6188], ["Ga", 0.1672, 0.3352, 0.6207], ["Ga", 0.3417, 0.6653, 0.6219], ["Ga", 0.3304, 0.1617, 0.6186], ["Ga", 0.4971, 0.4925, 0.6203], ["Ga", 0.6677, 0.8325, 0.6233], ["Ga", 0.4958, 0.998, 0.6218], ["Ga", 0.6719, 0.3321, 0.6206], ["Ga", 0.8292, 0.6688, 0.6248], ["Ga", 0.8308, 0.1607, 0.622], ["N", 0.1723, 0.6609, 0.6063], ["N", 0.3317, 0.9973, 0.6061], ["N", 0.169, 0.1696, 0.6059], ["N", 0.3342, 0.4967, 0.6063], ["N", 0.5038, 0.8355, 0.608], ["N", 0.5012, 0.3279, 0.6068], ["N", 0.6617, 0.6643, 0.6081], ["N", 0.8326, 0.9962, 0.6076], ["N", 0.6651, 0.1623, 0.6072], ["N", 0.8362, 0.5035, 0.6082], ["N", 0.9944, 0.8306, 0.6056], ["N", 0.9969, 0.3291, 0.6076], ["Ga", 0.1677, 0.6647, 0.5633], ["Ga", 0.3341, 0.0001, 0.5629], ["Ga", 0.1669, 0.1674, 0.5629], ["Ga", 0.3335, 0.4998, 0.5635], ["Ga", 0.5008, 0.8336, 0.5643], ["Ga", 0.5006, 0.3331, 0.5634], ["Ga", 0.6667, 0.667, 0.5645], ["Ga", 0.8324, 0.9992, 0.564], ["Ga", 0.6665, 0.1659, 0.564], ["Ga", 0.834, 0.5015, 0.5644], ["Ga", 0.9979, 0.8324, 0.5631], ["Ga", 0.9993, 0.3326, 0.564], ["N", 0.0, 0.5, 0.5497], ["N", 0.1667, 0.8333, 0.5497], ["N", 0.0, 0.0, 0.5497], ["N", 0.1667, 0.3333, 0.5497], ["N", 0.3333, 0.6667, 0.5497], ["N", 0.3333, 0.1667, 0.5497], ["N", 0.5, 0.5, 0.5497], ["N", 0.6667, 0.8333, 0.5497], ["N", 0.5, 0.0, 0.5497], ["N", 0.6667, 0.3333, 0.5497], ["N", 0.8333, 0.6667, 0.5497], ["N", 0.8333, 0.1667, 0.5497], ["Ga", 0.0, 0.5, 0.5063], ["Ga", 0.1667, 0.8333, 0.5063], ["Ga", 0.0, 0.0, 0.5063], ["Ga", 0.1667, 0.3333, 0.5063], ["Ga", 0.3333, 0.6667, 0.5063], ["Ga", 0.3333, 0.1667, 0.5063], ["Ga", 0.5, 0.5, 0.5063], ["Ga", 0.6667, 0.8333, 0.5063], ["Ga", 0.5, 0.0, 0.5063], ["Ga", 0.6667, 0.3333, 0.5063], ["Ga", 0.8333, 0.6667, 0.5063], ["Ga", 0.8333, 0.1667, 0.5063], ["N", 0.1667, 0.6667, 0.4921], ["N", 0.3333, 1.0, 0.4921], ["N", 0.1667, 0.1667, 0.4921], ["N", 0.3333, 0.5, 0.4921], ["N", 0.5, 0.8333, 0.4921], ["N", 0.5, 0.3333, 0.4921], ["N", 0.6667, 0.6667, 0.4921], ["N", 0.8333, 1.0, 0.4921], ["N", 0.6667, 0.1667, 0.4921], ["N", 0.8333, 0.5, 0.4921], ["N", 0.0, 0.8333, 0.4921], ["N", 1.0, 0.3333, 0.4921], ["Ga", 0.1667, 0.6667, 0.4488], ["Ga", 0.3333, 1.0, 0.4488], ["Ga", 0.1667, 0.1667, 0.4488], ["Ga", 0.3333, 0.5, 0.4488], ["Ga", 0.5, 0.8333, 0.4488], ["Ga", 0.5, 0.3333, 0.4488], ["Ga", 0.6667, 0.6667, 0.4488], ["Ga", 0.8333, 1.0, 0.4488], ["Ga", 0.6667, 0.1667, 0.4488], ["Ga", 0.8333, 0.5, 0.4488], ["Ga", 0.0, 0.8333, 0.4488], ["Ga", 1.0, 0.3333, 0.4488], ["N", 0.0, 0.5, 0.4346], ["N", 0.1667, 0.8333, 0.4346], ["N", 0.0, 0.0, 0.4346], ["N", 0.1667, 0.3333, 0.4346], ["N", 0.3333, 0.6667, 0.4346], ["N", 0.3333, 0.1667, 0.4346], ["N", 0.5, 0.5, 0.4346], ["N", 0.6667, 0.8333, 0.4346], ["N", 0.5, 0.0, 0.4346], ["N", 0.6667, 0.3333, 0.4346], ["N", 0.8333, 0.6667, 0.4346], ["N", 0.8333, 0.1667, 0.4346], ["Ga", 0.0, 0.5, 0.3913], ["Ga", 0.1667, 0.8333, 0.3913], ["Ga", 0.0, 0.0, 0.3913], ["Ga", 0.1667, 0.3333, 0.3913], ["Ga", 0.3333, 0.6667, 0.3913], ["Ga", 0.3333, 0.1667, 0.3913], ["Ga", 0.5, 0.5, 0.3913], ["Ga", 0.6667, 0.8333, 0.3913], ["Ga", 0.5, 0.0, 0.3913], ["Ga", 0.6667, 0.3333, 0.3913], ["Ga", 0.8333, 0.6667, 0.3913], ["Ga", 0.8333, 0.1667, 0.3913], ["N", 0.1667, 0.6667, 0.3771], ["N", 0.3333, 1.0, 0.3771], ["N", 0.1667, 0.1667, 0.3771], ["N", 0.3333, 0.5, 0.3771], ["N", 0.5, 0.8333, 0.3771], ["N", 0.5, 0.3333, 0.3771], ["N", 0.6667, 0.6667, 0.3771], ["N", 0.8333, 1.0, 0.3771], ["N", 0.6667, 0.1667, 0.3771], ["N", 0.8333, 0.5, 0.3771], ["N", 0.0, 0.8333, 0.3771], ["N", 1.0, 0.3333, 0.3771], ["H", 0.3333, 1.0, 0.3545], ["H", 0.1667, 0.1667, 0.3545], ["H", 0.3333, 0.5, 0.3545], ["H", 0.5, 0.8333, 0.3545], ["H", 0.6667, 0.6667, 0.3545], ["H", 0.6667, 0.1667, 0.3545], ["H", 0.8333, 0.5, 0.3545], ["H", 0.0, 0.8333, 0.3545], ["H", 1.0, 0.3333, 0.3545], ["Ga", 0.9978, 0.5024, 0.0003], ["Ga", 0.164, 0.8368, 0.0002], ["Ga", 0.9985, 0.003, 0.0027], ["Ga", 0.1696, 0.3371, 0.0017], ["Ga", 0.329, 0.669, 0.0039], ["Ga", 0.3307, 0.1743, 0.0007], ["Ga", 0.5004, 0.5102, 0.9985], ["Ga", 0.6648, 0.8408, 0.001], ["Ga", 0.4988, 0.0049, 0.0009], ["Ga", 0.6652, 0.3382, 0.9969], ["Ga", 0.8312, 0.6693, 0.9974], ["Ga", 0.8324, 0.1713, 0.0005], ["N", 0.1609, 0.6695, 0.015], ["N", 0.3321, 0.0058, 0.0134], ["N", 0.1651, 0.169, 0.0157], ["N", 0.3338, 0.504, 0.016], ["N", 0.4983, 0.8382, 0.0146], ["N", 0.5, 0.3397, 0.0127], ["N", 0.6677, 0.675, 0.0138], ["N", 0.831, 0.0043, 0.0146], ["N", 0.6647, 0.1723, 0.0139], ["N", 0.8315, 0.5022, 0.0131], ["N", 0.9976, 0.835, 0.0143], ["N", 0.9996, 0.3366, 0.0141], ["Ga", 0.1651, 0.6668, 0.0581], ["Ga", 0.333, 0.0007, 0.0574], ["Ga", 0.1669, 0.167, 0.0585], ["Ga", 0.3343, 0.5, 0.0583], ["Ga", 0.5005, 0.8342, 0.0581], ["Ga", 0.5009, 0.3347, 0.0567], ["Ga", 0.6671, 0.6673, 0.057], ["Ga", 0.8328, 0.0005, 0.058], ["Ga", 0.6666, 0.1683, 0.0572], ["Ga", 0.8326, 0.5002, 0.0567], ["Ga", 0.9992, 0.8325, 0.0574], ["Ga", 0.0, 0.3339, 0.0576], ["N", 0.0, 0.5, 0.0717], ["N", 0.1667, 0.8333, 0.0717], ["N", 0.0, 0.0, 0.0717], ["N", 0.1667, 0.3333, 0.0717], ["N", 0.3333, 0.6667, 0.0717], ["N", 0.3333, 0.1667, 0.0717], ["N", 0.5, 0.5, 0.0717], ["N", 0.6667, 0.8333, 0.0717], ["N", 0.5, 0.0, 0.0717], ["N", 0.6667, 0.3333, 0.0717], ["N", 0.8333, 0.6667, 0.0717], ["N", 0.8333, 0.1667, 0.0717], ["Ga", 0.0, 0.5, 0.115], ["Ga", 0.1667, 0.8333, 0.115], ["Ga", 0.0, 0.0, 0.115], ["Ga", 0.1667, 0.3333, 0.115], ["Ga", 0.3333, 0.6667, 0.115], ["Ga", 0.3333, 0.1667, 0.115], ["Ga", 0.5, 0.5, 0.115], ["Ga", 0.6667, 0.8333, 0.115], ["Ga", 0.5, 0.0, 0.115], ["Ga", 0.6667, 0.3333, 0.115], ["Ga", 0.8333, 0.6667, 0.115], ["Ga", 0.8333, 0.1667, 0.115], ["N", 0.1667, 0.6667, 0.1292], ["N", 0.3333, 1.0, 0.1292], ["N", 0.1667, 0.1667, 0.1292], ["N", 0.3333, 0.5, 0.1292], ["N", 0.5, 0.8333, 0.1292], ["N", 0.5, 0.3333, 0.1292], ["N", 0.6667, 0.6667, 0.1292], ["N", 0.8333, 1.0, 0.1292], ["N", 0.6667, 0.1667, 0.1292], ["N", 0.8333, 0.5, 0.1292], ["N", 0.0, 0.8333, 0.1292], ["N", 1.0, 0.3333, 0.1292], ["Ga", 0.1667, 0.6667, 0.1725], ["Ga", 0.3333, 1.0, 0.1725], ["Ga", 0.1667, 0.1667, 0.1725], ["Ga", 0.3333, 0.5, 0.1725], ["Ga", 0.5, 0.8333, 0.1725], ["Ga", 0.5, 0.3333, 0.1725], ["Ga", 0.6667, 0.6667, 0.1725], ["Ga", 0.8333, 1.0, 0.1725], ["Ga", 0.6667, 0.1667, 0.1725], ["Ga", 0.8333, 0.5, 0.1725], ["Ga", 0.0, 0.8333, 0.1725], ["Ga", 1.0, 0.3333, 0.1725], ["N", 0.0, 0.5, 0.1867], ["N", 0.1667, 0.8333, 0.1867], ["N", 0.0, 0.0, 0.1867], ["N", 0.1667, 0.3333, 0.1867], ["N", 0.3333, 0.6667, 0.1867], ["N", 0.3333, 0.1667, 0.1867], ["N", 0.5, 0.5, 0.1867], ["N", 0.6667, 0.8333, 0.1867], ["N", 0.5, 0.0, 0.1867], ["N", 0.6667, 0.3333, 0.1867], ["N", 0.8333, 0.6667, 0.1867], ["N", 0.8333, 0.1667, 0.1867], ["Ga", 0.0, 0.5, 0.2301], ["Ga", 0.1667, 0.8333, 0.2301], ["Ga", 0.0, 0.0, 0.2301], ["Ga", 0.1667, 0.3333, 0.2301], ["Ga", 0.3333, 0.6667, 0.2301], ["Ga", 0.3333, 0.1667, 0.2301], ["Ga", 0.5, 0.5, 0.2301], ["Ga", 0.6667, 0.8333, 0.2301], ["Ga", 0.5, 0.0, 0.2301], ["Ga", 0.6667, 0.3333, 0.2301], ["Ga", 0.8333, 0.6667, 0.2301], ["Ga", 0.8333, 0.1667, 0.2301], ["N", 0.1667, 0.6667, 0.2442], ["N", 0.3333, 1.0, 0.2442], ["N", 0.1667, 0.1667, 0.2442], ["N", 0.3333, 0.5, 0.2442], ["N", 0.5, 0.8333, 0.2442], ["N", 0.5, 0.3333, 0.2442], ["N", 0.6667, 0.6667, 0.2442], ["N", 0.8333, 1.0, 0.2442], ["N", 0.6667, 0.1667, 0.2442], ["N", 0.8333, 0.5, 0.2442], ["N", 0.0, 0.8333, 0.2442], ["N", 1.0, 0.3333, 0.2442], ["H", 0.3333, 1.0, 0.2668], ["H", 0.1667, 0.1667, 0.2668], ["H", 0.3333, 0.5, 0.2668], ["H", 0.5, 0.8333, 0.2668], ["H", 0.6667, 0.6667, 0.2668], ["H", 0.6667, 0.1667, 0.2668], ["H", 0.8333, 0.5, 0.2668], ["H", 0.0, 0.8333, 0.2668], ["H", 1.0, 0.3333, 0.2668], ["O", 0.808, 0.1441, 0.6628], ["Tm", 0.4664, 0.5548, 0.7591], ["O", 0.9785, 0.3589, 0.7852], ["Tm", 0.6308, 0.9928, 0.6887], ["O", 0.9977, 0.0247, 0.9615], ["N", 0.4259, 0.1565, 0.7905], ["Tm", 0.5458, 0.6333, 0.6872], ["Tm", 0.8324, 0.3292, 0.9289], ["O", 0.1701, 0.1817, 0.7135], ["Tm", 0.5726, 0.0946, 0.7554], ["Tm", 0.9839, 0.6598, 0.6841], ["N", 0.8318, 0.6743, 0.9563], ["Al", 0.1392, 0.1673, 0.946], ["Al", 0.5006, 0.3058, 0.6731], ["N", 0.181, 0.34, 0.9597], ["O", 0.3194, 0.3399, 0.7606], ["O", 0.1726, 0.687, 0.9017], ["Al", 0.658, 0.0358, 0.9421], ["Tm", 0.9974, 0.1613, 0.8756], ["Tm", 0.3244, 0.16, 0.743], ["N", 0.8199, 0.6885, 0.6658], ["O", 0.3431, 0.2088, 0.8531], ["O", 0.4994, 0.2897, 0.7115], ["Al", 0.8567, 0.4958, 0.8627], ["O", 0.2114, 0.3634, 0.8584], ["Tm", 0.9976, 0.0346, 0.8076], ["O", 0.9738, 0.3282, 0.8959], ["N", 0.0535, 0.0186, 0.8523], ["O", 0.6153, 0.5628, 0.7274], ["Tm", 0.6573, 0.5089, 0.9295], ["O", 0.0111, 0.4944, 0.6627], ["Tm", 0.1565, 0.512, 0.8802], ["O", 0.0206, 0.52, 0.8434], ["Al", 0.3061, 0.2996, 0.8802], ["O", 0.6866, 0.1664, 0.7981], ["O", 0.6602, 0.7799, 0.8445], ["O", 0.0302, 0.3816, 0.7227], ["O", 0.3643, 0.9852, 0.7325], ["O", 0.8342, 0.4945, 0.7143], ["O", 0.9246, 0.8219, 0.797], ["O", 0.468, 0.9825, 0.6632], ["O", 0.2033, 0.7112, 0.7063], ["O", 0.308, 0.6581, 0.9634], ["O", 0.2975, 0.9971, 0.892], ["O", 0.4391, 0.3821, 0.9063], ["Tm", 0.3281, 0.836, 0.8716], ["Tm", 0.648, 0.34, 0.8036], ["Al", 0.8526, 0.1927, 0.7988], ["O", 0.0588, 0.8602, 0.7072], ["Tm", 0.8391, 0.8544, 0.9369], ["O", 0.8098, 0.1667, 0.9598], ["Tm", 0.3338, 0.0175, 0.9372], ["O", 0.1408, 0.804, 0.6554], ["Al", 0.6569, 0.429, 0.7269], ["O", 0.8305, 0.5431, 0.7912], ["O", 0.6576, 0.3159, 0.6617], ["O", 0.6618, 0.8798, 0.9567], ["O", 0.1226, 0.0541, 0.7675], ["O", 0.6757, 0.3371, 0.7567], ["O", 0.5022, 0.8293, 0.8964], ["O", 0.9892, 0.8454, 0.9092], ["Al", 0.7241, 0.8993, 0.7559], ["Tm", 0.9246, 0.4794, 0.7567], ["O", 0.1741, 0.8479, 0.9592], ["O", 0.167, 0.1956, 0.9073], ["Tm", 0.4808, 0.7029, 0.9354], ["O", 0.8739, 0.1474, 0.8354], ["O", 0.8363, 0.872, 0.7331], ["O", 0.6659, 0.7061, 0.9061], ["O", 0.6286, 0.7603, 0.782], ["Al", 0.2203, 0.0241, 0.8586], ["O", 0.3103, 0.6541, 0.8449], ["Tm", 0.3367, 0.2785, 0.8082], ["O", 0.7198, 0.3304, 0.8501], ["Tm", 0.2787, 0.9219, 0.6878], ["O", 0.2985, 0.1701, 0.9581], ["N", 0.8554, 0.6464, 0.8474], ["O", 0.4953, 0.4561, 0.6615], ["Tm", 0.094, 0.2521, 0.7506], ["N", 0.2276, 0.8956, 0.8332], ["O", 0.6738, 0.3506, 0.9557], ["Al", 0.1762, 0.4987, 0.9482], ["O", 0.1774, 0.3372, 0.662], ["O", 0.3263, 0.1666, 0.6625], ["O", 0.4994, 0.0045, 0.9587], ["O", 0.8087, 0.9693, 0.8901], ["O", 0.4289, 0.8963, 0.7852], ["Tm", 0.0307, 0.7045, 0.8164], ["O", 0.3209, 0.6047, 0.7847], ["Tm", 0.2036, 0.5249, 0.6895], ["Tm", 0.0062, 0.8466, 0.7523], ["Tm", 0.1617, 0.4623, 0.8155], ["O", 0.6766, 0.8426, 0.6671], ["O", 0.0169, 0.4969, 0.9567], ["Tm", 0.8907, 0.8276, 0.8702], ["O", 0.8534, 0.0634, 0.7748], ["Tm", 0.8462, 0.3192, 0.6891], ["O", 0.288, 0.5142, 0.9169], ["O", 0.0937, 0.6988, 0.7668], ["O", 0.5889, 0.9042, 0.7354], ["O", 0.5326, 0.4661, 0.8041], ["N", 0.5026, 0.5332, 0.9575], ["Tm", 0.7245, 0.6603, 0.8121], ["O", 0.0347, 0.0399, 0.6592], ["O", 0.1314, 0.2594, 0.8016], ["O", 0.3796, 0.6008, 0.7214], ["O", 0.3792, 0.6481, 0.6612], ["O", 0.6736, 0.1279, 0.9085], ["O", 0.7047, 0.1657, 0.7175], ["Al", 0.3515, 0.4074, 0.937], ["Tm", 0.0171, 0.6908, 0.9304], ["Tm", 0.8867, 0.8822, 0.6865], ["O", 0.8405, 0.5029, 0.9028], ["Al", 0.3888, 0.9944, 0.8111], ["O", 0.5057, 0.9735, 0.8405], ["Tm", 0.6916, 0.1347, 0.8603], ["Al", 0.6419, 0.8192, 0.8815], ["Tm", 0.3098, 0.7549, 0.7485], ["Tm", 0.4828, 0.7762, 0.815], ["Al", 0.1763, 0.188, 0.6751]]}, "structure_after_r2scan": {"lattice_angstrom": [[9.567, 5.524, 0.0], [-9.567, 5.524, 0.0], [0.0, 0.0, 45.156]], "sites_fractional": [["Ga", 0.0054, 0.4985, 0.6211], ["Ga", 0.1627, 0.8246, 0.6165], ["Ga", 0.006, 0.0002, 0.6186], ["Ga", 0.1684, 0.3336, 0.6206], ["Ga", 0.344, 0.6639, 0.6222], ["Ga", 0.3322, 0.1607, 0.6186], ["Ga", 0.4979, 0.4905, 0.6207], ["Ga", 0.6691, 0.831, 0.6235], ["Ga", 0.497, 0.9965, 0.6217], ["Ga", 0.6735, 0.3306, 0.6207], ["Ga", 0.8303, 0.668, 0.6251], ["Ga", 0.8315, 0.1586, 0.6219], ["N", 0.1744, 0.6597, 0.6063], ["N", 0.3326, 0.996, 0.6061], ["N", 0.1711, 0.1688, 0.6057], ["N", 0.3354, 0.4951, 0.6063], ["N", 0.5055, 0.8343, 0.6079], ["N", 0.5028, 0.3268, 0.6067], ["N", 0.6621, 0.6625, 0.6081], ["N", 0.8342, 0.9947, 0.6075], ["N", 0.6662, 0.1609, 0.6071], ["N", 0.8379, 0.5021, 0.6083], ["N", 0.9961, 0.8298, 0.6056], ["N", 0.998, 0.3273, 0.6076], ["Ga", 0.168, 0.6645, 0.5636], ["Ga", 0.3341, 0.9999, 0.5631], ["Ga", 0.1672, 0.1675, 0.563], ["Ga", 0.3337, 0.4997, 0.5637], ["Ga", 0.501, 0.8334, 0.5645], ["Ga", 0.5008, 0.3331, 0.5636], ["Ga", 0.6667, 0.6669, 0.5647], ["Ga", 0.8324, 0.9989, 0.5641], ["Ga", 0.6665, 0.1658, 0.5641], ["Ga", 0.8342, 0.5015, 0.5647], ["Ga", 0.9979, 0.8322, 0.5633], ["Ga", 0.9994, 0.3324, 0.5642], ["N", 0.0, 0.5, 0.5497], ["N", 0.1667, 0.8333, 0.5497], ["N", 0.0, 0.0, 0.5497], ["N", 0.1667, 0.3333, 0.5497], ["N", 0.3333, 0.6667, 0.5497], ["N", 0.3333, 0.1667, 0.5497], ["N", 0.5, 0.5, 0.5497], ["N", 0.6667, 0.8333, 0.5497], ["N", 0.5, 0.0, 0.5497], ["N", 0.6667, 0.3333, 0.5497], ["N", 0.8333, 0.6667, 0.5497], ["N", 0.8333, 0.1667, 0.5497], ["Ga", 0.0, 0.5, 0.5063], ["Ga", 0.1667, 0.8333, 0.5063], ["Ga", 0.0, 0.0, 0.5063], ["Ga", 0.1667, 0.3333, 0.5063], ["Ga", 0.3333, 0.6667, 0.5063], ["Ga", 0.3333, 0.1667, 0.5063], ["Ga", 0.5, 0.5, 0.5063], ["Ga", 0.6667, 0.8333, 0.5063], ["Ga", 0.5, 0.0, 0.5063], ["Ga", 0.6667, 0.3333, 0.5063], ["Ga", 0.8333, 0.6667, 0.5063], ["Ga", 0.8333, 0.1667, 0.5063], ["N", 0.1667, 0.6667, 0.4921], ["N", 0.3333, 1.0, 0.4921], ["N", 0.1667, 0.1667, 0.4921], ["N", 0.3333, 0.5, 0.4921], ["N", 0.5, 0.8333, 0.4921], ["N", 0.5, 0.3333, 0.4921], ["N", 0.6667, 0.6667, 0.4921], ["N", 0.8333, 1.0, 0.4921], ["N", 0.6667, 0.1667, 0.4921], ["N", 0.8333, 0.5, 0.4921], ["N", 0.0, 0.8333, 0.4921], ["N", 1.0, 0.3333, 0.4921], ["Ga", 0.1667, 0.6667, 0.4488], ["Ga", 0.3333, 1.0, 0.4488], ["Ga", 0.1667, 0.1667, 0.4488], ["Ga", 0.3333, 0.5, 0.4488], ["Ga", 0.5, 0.8333, 0.4488], ["Ga", 0.5, 0.3333, 0.4488], ["Ga", 0.6667, 0.6667, 0.4488], ["Ga", 0.8333, 1.0, 0.4488], ["Ga", 0.6667, 0.1667, 0.4488], ["Ga", 0.8333, 0.5, 0.4488], ["Ga", 0.0, 0.8333, 0.4488], ["Ga", 1.0, 0.3333, 0.4488], ["N", 0.0, 0.5, 0.4346], ["N", 0.1667, 0.8333, 0.4346], ["N", 0.0, 0.0, 0.4346], ["N", 0.1667, 0.3333, 0.4346], ["N", 0.3333, 0.6667, 0.4346], ["N", 0.3333, 0.1667, 0.4346], ["N", 0.5, 0.5, 0.4346], ["N", 0.6667, 0.8333, 0.4346], ["N", 0.5, 0.0, 0.4346], ["N", 0.6667, 0.3333, 0.4346], ["N", 0.8333, 0.6667, 0.4346], ["N", 0.8333, 0.1667, 0.4346], ["Ga", 0.0, 0.5, 0.3913], ["Ga", 0.1667, 0.8333, 0.3913], ["Ga", 0.0, 0.0, 0.3913], ["Ga", 0.1667, 0.3333, 0.3913], ["Ga", 0.3333, 0.6667, 0.3913], ["Ga", 0.3333, 0.1667, 0.3913], ["Ga", 0.5, 0.5, 0.3913], ["Ga", 0.6667, 0.8333, 0.3913], ["Ga", 0.5, 0.0, 0.3913], ["Ga", 0.6667, 0.3333, 0.3913], ["Ga", 0.8333, 0.6667, 0.3913], ["Ga", 0.8333, 0.1667, 0.3913], ["N", 0.1667, 0.6667, 0.3771], ["N", 0.3333, 1.0, 0.3771], ["N", 0.1667, 0.1667, 0.3771], ["N", 0.3333, 0.5, 0.3771], ["N", 0.5, 0.8333, 0.3771], ["N", 0.5, 0.3333, 0.3771], ["N", 0.6667, 0.6667, 0.3771], ["N", 0.8333, 1.0, 0.3771], ["N", 0.6667, 0.1667, 0.3771], ["N", 0.8333, 0.5, 0.3771], ["N", 0.0, 0.8333, 0.3771], ["N", 1.0, 0.3333, 0.3771], ["H", 0.3333, 1.0, 0.3545], ["H", 0.1667, 0.1667, 0.3545], ["H", 0.3333, 0.5, 0.3545], ["H", 0.5, 0.8333, 0.3545], ["H", 0.6667, 0.6667, 0.3545], ["H", 0.6667, 0.1667, 0.3545], ["H", 0.8333, 0.5, 0.3545], ["H", 0.0, 0.8333, 0.3545], ["H", 1.0, 0.3333, 0.3545], ["Ga", 0.9987, 0.5011, 0.0001], ["Ga", 0.1655, 0.8368, 0.9998], ["Ga", 0.9993, 0.0019, 0.0031], ["Ga", 0.1702, 0.3358, 0.0018], ["Ga", 0.3293, 0.6677, 0.0037], ["Ga", 0.3322, 0.1737, 0.001], ["Ga", 0.5011, 0.5088, 0.9984], ["Ga", 0.6653, 0.8394, 0.0009], ["Ga", 0.4998, 0.0033, 0.001], ["Ga", 0.6659, 0.337, 0.9969], ["Ga", 0.8318, 0.6677, 0.9972], ["Ga", 0.833, 0.1697, 0.0006], ["N", 0.1616, 0.6692, 0.0149], ["N", 0.3337, 0.0053, 0.0136], ["N", 0.1661, 0.168, 0.016], ["N", 0.3343, 0.5031, 0.0161], ["N", 0.4987, 0.8366, 0.0147], ["N", 0.5013, 0.3388, 0.0131], ["N", 0.6684, 0.6741, 0.0139], ["N", 0.8316, 0.003, 0.0148], ["N", 0.6656, 0.1711, 0.014], ["N", 0.8324, 0.5006, 0.0132], ["N", 0.999, 0.8345, 0.0143], ["N", 0.0002, 0.3355, 0.0142], ["Ga", 0.165, 0.6667, 0.0579], ["Ga", 0.3331, 0.0007, 0.0573], ["Ga", 0.167, 0.1671, 0.0585], ["Ga", 0.3343, 0.4999, 0.0582], ["Ga", 0.5004, 0.834, 0.058], ["Ga", 0.5011, 0.3347, 0.0566], ["Ga", 0.6672, 0.6674, 0.0569], ["Ga", 0.8327, 0.0003, 0.058], ["Ga", 0.6666, 0.1684, 0.0571], ["Ga", 0.8328, 0.5, 0.0566], ["Ga", 0.9993, 0.8323, 0.0573], ["Ga", 0.0001, 0.3339, 0.0575], ["N", 0.0, 0.5, 0.0717], ["N", 0.1667, 0.8333, 0.0717], ["N", 0.0, 0.0, 0.0717], ["N", 0.1667, 0.3333, 0.0717], ["N", 0.3333, 0.6667, 0.0717], ["N", 0.3333, 0.1667, 0.0717], ["N", 0.5, 0.5, 0.0717], ["N", 0.6667, 0.8333, 0.0717], ["N", 0.5, 0.0, 0.0717], ["N", 0.6667, 0.3333, 0.0717], ["N", 0.8333, 0.6667, 0.0717], ["N", 0.8333, 0.1667, 0.0717], ["Ga", 0.0, 0.5, 0.115], ["Ga", 0.1667, 0.8333, 0.115], ["Ga", 0.0, 0.0, 0.115], ["Ga", 0.1667, 0.3333, 0.115], ["Ga", 0.3333, 0.6667, 0.115], ["Ga", 0.3333, 0.1667, 0.115], ["Ga", 0.5, 0.5, 0.115], ["Ga", 0.6667, 0.8333, 0.115], ["Ga", 0.5, 0.0, 0.115], ["Ga", 0.6667, 0.3333, 0.115], ["Ga", 0.8333, 0.6667, 0.115], ["Ga", 0.8333, 0.1667, 0.115], ["N", 0.1667, 0.6667, 0.1292], ["N", 0.3333, 1.0, 0.1292], ["N", 0.1667, 0.1667, 0.1292], ["N", 0.3333, 0.5, 0.1292], ["N", 0.5, 0.8333, 0.1292], ["N", 0.5, 0.3333, 0.1292], ["N", 0.6667, 0.6667, 0.1292], ["N", 0.8333, 1.0, 0.1292], ["N", 0.6667, 0.1667, 0.1292], ["N", 0.8333, 0.5, 0.1292], ["N", 0.0, 0.8333, 0.1292], ["N", 1.0, 0.3333, 0.1292], ["Ga", 0.1667, 0.6667, 0.1725], ["Ga", 0.3333, 1.0, 0.1725], ["Ga", 0.1667, 0.1667, 0.1725], ["Ga", 0.3333, 0.5, 0.1725], ["Ga", 0.5, 0.8333, 0.1725], ["Ga", 0.5, 0.3333, 0.1725], ["Ga", 0.6667, 0.6667, 0.1725], ["Ga", 0.8333, 1.0, 0.1725], ["Ga", 0.6667, 0.1667, 0.1725], ["Ga", 0.8333, 0.5, 0.1725], ["Ga", 0.0, 0.8333, 0.1725], ["Ga", 1.0, 0.3333, 0.1725], ["N", 0.0, 0.5, 0.1867], ["N", 0.1667, 0.8333, 0.1867], ["N", 0.0, 0.0, 0.1867], ["N", 0.1667, 0.3333, 0.1867], ["N", 0.3333, 0.6667, 0.1867], ["N", 0.3333, 0.1667, 0.1867], ["N", 0.5, 0.5, 0.1867], ["N", 0.6667, 0.8333, 0.1867], ["N", 0.5, 0.0, 0.1867], ["N", 0.6667, 0.3333, 0.1867], ["N", 0.8333, 0.6667, 0.1867], ["N", 0.8333, 0.1667, 0.1867], ["Ga", 0.0, 0.5, 0.2301], ["Ga", 0.1667, 0.8333, 0.2301], ["Ga", 0.0, 0.0, 0.2301], ["Ga", 0.1667, 0.3333, 0.2301], ["Ga", 0.3333, 0.6667, 0.2301], ["Ga", 0.3333, 0.1667, 0.2301], ["Ga", 0.5, 0.5, 0.2301], ["Ga", 0.6667, 0.8333, 0.2301], ["Ga", 0.5, 0.0, 0.2301], ["Ga", 0.6667, 0.3333, 0.2301], ["Ga", 0.8333, 0.6667, 0.2301], ["Ga", 0.8333, 0.1667, 0.2301], ["N", 0.1667, 0.6667, 0.2442], ["N", 0.3333, 1.0, 0.2442], ["N", 0.1667, 0.1667, 0.2442], ["N", 0.3333, 0.5, 0.2442], ["N", 0.5, 0.8333, 0.2442], ["N", 0.5, 0.3333, 0.2442], ["N", 0.6667, 0.6667, 0.2442], ["N", 0.8333, 1.0, 0.2442], ["N", 0.6667, 0.1667, 0.2442], ["N", 0.8333, 0.5, 0.2442], ["N", 0.0, 0.8333, 0.2442], ["N", 1.0, 0.3333, 0.2442], ["H", 0.3333, 1.0, 0.2668], ["H", 0.1667, 0.1667, 0.2668], ["H", 0.3333, 0.5, 0.2668], ["H", 0.5, 0.8333, 0.2668], ["H", 0.6667, 0.6667, 0.2668], ["H", 0.6667, 0.1667, 0.2668], ["H", 0.8333, 0.5, 0.2668], ["H", 0.0, 0.8333, 0.2668], ["H", 1.0, 0.3333, 0.2668], ["O", 0.8067, 0.1387, 0.6624], ["Tm", 0.4679, 0.5466, 0.7596], ["O", 0.9776, 0.3517, 0.7854], ["Tm", 0.6287, 0.9868, 0.6887], ["O", 0.9992, 0.0221, 0.962], ["N", 0.4278, 0.1496, 0.7903], ["Tm", 0.5526, 0.6306, 0.6877], ["Tm", 0.8336, 0.3238, 0.9288], ["O", 0.1713, 0.1748, 0.7133], ["Tm", 0.5776, 0.0879, 0.7559], ["Tm", 0.9855, 0.655, 0.6846], ["N", 0.8348, 0.6702, 0.9564], ["Al", 0.1405, 0.1641, 0.9466], ["Al", 0.5037, 0.3021, 0.6735], ["N", 0.1815, 0.3364, 0.96], ["O", 0.3202, 0.3322, 0.7606], ["O", 0.1798, 0.6809, 0.9026], ["Al", 0.6586, 0.0308, 0.9424], ["Tm", 0.0009, 0.1562, 0.876], ["Tm", 0.3257, 0.152, 0.7438], ["N", 0.8214, 0.6869, 0.666], ["O", 0.3478, 0.2024, 0.8538], ["O", 0.5013, 0.2822, 0.7117], ["Al", 0.8594, 0.4888, 0.8629], ["O", 0.2137, 0.3549, 0.8586], ["Tm", 0.9973, 0.0289, 0.8076], ["O", 0.9751, 0.3224, 0.8962], ["N", 0.0576, 0.0142, 0.8523], ["O", 0.6169, 0.5538, 0.7276], ["Tm", 0.6593, 0.5043, 0.9289], ["O", 0.0155, 0.4912, 0.6625], ["Tm", 0.1603, 0.5051, 0.8803], ["O", 0.0216, 0.5113, 0.8438], ["Al", 0.3089, 0.2924, 0.8806], ["O", 0.687, 0.1588, 0.7992], ["O", 0.6626, 0.7751, 0.8448], ["O", 0.0344, 0.3773, 0.7224], ["O", 0.3696, 0.9792, 0.7324], ["O", 0.8349, 0.4865, 0.7143], ["O", 0.9285, 0.8162, 0.7973], ["O", 0.4679, 0.9805, 0.6626], ["O", 0.2071, 0.7085, 0.7059], ["O", 0.3089, 0.6538, 0.9635], ["O", 0.2988, 0.9908, 0.892], ["O", 0.4421, 0.3768, 0.9066], ["Tm", 0.3319, 0.831, 0.8718], ["Tm", 0.6513, 0.3342, 0.8041], ["Al", 0.8529, 0.1859, 0.7992], ["O", 0.061, 0.8568, 0.7072], ["Tm", 0.8418, 0.8515, 0.9372], ["O", 0.8104, 0.1618, 0.9601], ["Tm", 0.3408, 0.0213, 0.9369], ["O", 0.1416, 0.8005, 0.6553], ["Al", 0.6584, 0.4199, 0.7274], ["O", 0.8315, 0.5392, 0.7907], ["O", 0.66, 0.3121, 0.6617], ["O", 0.6617, 0.8752, 0.9573], ["O", 0.1215, 0.0477, 0.7669], ["O", 0.6801, 0.3291, 0.757], ["O", 0.5074, 0.8278, 0.8964], ["O", 0.9907, 0.8406, 0.9096], ["Al", 0.725, 0.892, 0.7561], ["Tm", 0.9266, 0.4737, 0.7568], ["O", 0.1797, 0.8501, 0.9591], ["O", 0.1711, 0.1908, 0.9081], ["Tm", 0.4809, 0.6973, 0.9351], ["O", 0.8783, 0.141, 0.8355], ["O", 0.837, 0.8639, 0.7336], ["O", 0.6664, 0.7008, 0.9065], ["O", 0.6309, 0.7538, 0.7822], ["Al", 0.2232, 0.018, 0.8586], ["O", 0.3112, 0.6466, 0.8453], ["Tm", 0.3376, 0.2718, 0.8087], ["O", 0.7235, 0.3234, 0.8507], ["Tm", 0.2789, 0.9202, 0.688], ["O", 0.3015, 0.171, 0.9588], ["N", 0.8571, 0.6383, 0.8475], ["O", 0.4979, 0.4523, 0.6616], ["Tm", 0.0958, 0.2447, 0.7508], ["N", 0.2314, 0.8898, 0.8333], ["O", 0.673, 0.345, 0.9559], ["Al", 0.1779, 0.4948, 0.9482], ["O", 0.1808, 0.3347, 0.6619], ["O", 0.3293, 0.1647, 0.6623], ["O", 0.5012, 0.0006, 0.9592], ["O", 0.8103, 0.9654, 0.8905], ["O", 0.4324, 0.8906, 0.7853], ["Tm", 0.0344, 0.6978, 0.8164], ["O", 0.3232, 0.5981, 0.7849], ["Tm", 0.2082, 0.5217, 0.69], ["Tm", 0.0075, 0.8384, 0.7527], ["Tm", 0.1626, 0.455, 0.8153], ["O", 0.6796, 0.8408, 0.6668], ["O", 0.0184, 0.4928, 0.9569], ["Tm", 0.8923, 0.8207, 0.8703], ["O", 0.8516, 0.0569, 0.7747], ["Tm", 0.851, 0.3139, 0.6895], ["O", 0.2902, 0.5073, 0.9173], ["O", 0.0967, 0.6916, 0.7668], ["O", 0.5904, 0.8964, 0.7354], ["O", 0.5339, 0.4596, 0.8036], ["N", 0.504, 0.5277, 0.9576], ["Tm", 0.7267, 0.6533, 0.812], ["O", 0.0387, 0.0393, 0.6588], ["O", 0.1327, 0.2533, 0.8011], ["O", 0.3827, 0.5965, 0.7216], ["O", 0.3845, 0.6442, 0.6611], ["O", 0.6724, 0.1232, 0.9091], ["O", 0.7101, 0.1596, 0.7175], ["Al", 0.3528, 0.3999, 0.9373], ["Tm", 0.0235, 0.6892, 0.9303], ["Tm", 0.8917, 0.8832, 0.6868], ["O", 0.8448, 0.499, 0.9031], ["Al", 0.392, 0.9885, 0.8112], ["O", 0.5081, 0.9643, 0.8405], ["Tm", 0.6935, 0.1262, 0.8606], ["Al", 0.6452, 0.8146, 0.8817], ["Tm", 0.3152, 0.7499, 0.7483], ["Tm", 0.4845, 0.7691, 0.8153], ["Al", 0.1803, 0.1859, 0.6751]]}, "definitions": "The barrier for holes is the channel's valence edge less the insulator's, and that for electrons is the insulator's conduction edge less the channel's. By our own rule, the glass's valence edge passes over one filled level for every 20 anions, which in oxides usually puts it 0.2 to 0.7 eV under the highest, and with nitrogen can put it further. Its conduction edge passes over up to as many empty levels that are spread over fewer than ten atoms.", "run_times": ["r²SCAN and HSE06 on the channel's crystal in our DFT code (4 atoms): 11 s on 16 vCPUs (Intel Xeon).", "melt, quench and vibrations of the glass with PET-MAD, 6 runs (107 atoms): 1,697 to 2,006 s each on 4 vCPUs (AMD EPYC).", "r²SCAN relaxation of the glass in our DFT code, 6 runs (107 atoms): 151 to 962 s each on 16 vCPUs (AMD EPYC, Intel Xeon).", "levels of the glass in our DFT code, once with HSE06 and twice with dielectric-dependent PBE0, 6 runs (107 atoms): 214 to 385 s each on 16 vCPUs (AMD EPYC).", "melt and quench of the insulator on the channel with PET-MAD, 10 runs (288 atoms): 825 to 2,840 s each on 16 vCPUs (AMD EPYC, Intel Xeon).", "r²SCAN relaxation of the stack in our DFT code, 10 runs (378 atoms): 427 to 749 s each on 16 vCPUs (AMD EPYC, Intel Xeon)."]}